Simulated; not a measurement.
{"formula": "Rb2TlInSe4", "space_group": "I-4", "property": "Bader charges", "method": {"name": "r²SCAN+rVV10, with Bader's analysis of the density", "program": "our DFT code", "known_error": "In our tests on over 100 crystals, our DFT code's and VASP's mean charges of an element differed by 0.01 e in the median, and by about 0.3 e at most, in perchlorates, where our DFT code's match a calculation with all the electrons."}, "notes": ["A Bader charge is not an oxidation state: in a salt it's usually smaller, and in an alloy it also counts how the atoms share the space.", "Our own script averages the atoms' charges, and gives any maximum of the density on a bond between two like atoms of a non-metal or metalloid to those atoms.", "The values leave out spin–orbit coupling.", "The remaining notes are on the crystal's structure and ground state.", "The gap in r²SCAN+rVV10 is typically 20 to 30% too narrow, by our tests."], "values": {"mean_charges_e": {"Rb": 0.82, "Tl": 0.74, "In": 1.12, "Se": -0.87}, "mean_basin_volumes_Å3": {"Rb": 29.7, "Tl": 26.5, "In": 21.6, "Se": 40.2}}, "structure": {"cell": {"a": 7.829, "c": 8.754}, "sites": [["Rb", "2a", 0, 0, 0], ["Rb", "2c", 0, 0.5, 0.25], ["Tl", "2b", 0, 0, 0.5], ["In", "2d", 0, 0.5, 0.75], ["Se", "8g", 0.1737, 0.2551, 0.627]], "relaxed_in": "r²SCAN+rVV10", "starting_structure": "a calculated one from the Alexandria database"}, "ground_state": {"method": "r²SCAN+rVV10", "program": "our DFT code", "energy_above_hull_meV_per_atom": 53, "magnetic_order": "none"}, "run_times": {"this_property": ["Our DFT code, r²SCAN+rVV10 single point with Bader charges (8 atoms, 192 k-points): 36 s on 4 vCPUs (Intel Xeon)."]}}